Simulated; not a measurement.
{"material": "amorphous Ge₅Te₈₉Se₆", "nominal_atomic_percent": {"Ge": 5.0, "Se": 6.0, "Te": 89.0}, "how_its_cells_were_made": "A learned potential (a NEP) cooled 6 melts of about 100 atoms (starting temperature 1200 K) at 0.7 K/ps, under 0.3 GPa, and another, PET-MAD, annealed them. VASP, in r²SCAN+rVV10 without spin, then relaxed each glass's atoms and volume at 0 K. The melts were cooled under a load, which was chosen to bring six trial glasses near their measured densities. So fast a quench leaves more disorder than a real glass has, and the composition may really crystallise or unmix.", "cell": "Number 4 of 6. One cell's values scatter about the glass's.", "atoms_in_the_cell": {"Ge": 5, "Se": 6, "Te": 89}, "structure": {"method": "A learned potential's quench, last relaxed in r²SCAN+rVV10 by our DFT code.", "cubic_cell_side_angstrom": 15.295, "positions_angstrom": {"Ge": [[14.76, 8.8, 8.93], [14.21, 11.78, 6.17], [4.01, 0.64, 1.91], [1.56, 14.03, 8.09], [11.53, 9.59, 7.44]], "Se": [[14.51, 13.41, 7.95], [8.19, 1.96, 10.67], [3.08, 1.5, 15.18], [11.85, 11.5, 6.05], [12.7, 9.87, 9.51], [7.87, 10.83, 13.61]], "Te": [[9.09, 13.4, 8.49], [2.78, 3.92, 4.15], [12.39, 5.41, 13.69], [5.93, 0.34, 7.52], [12.67, 6.42, 2.09], [12.25, 7.17, 11.56], [11.25, 9.08, 15.19], [4.17, 6.24, 5.35], [4.65, 9.71, 0.43], [5.18, 11.51, 6.83], [14.49, 8.65, 13.84], [0.95, 4.55, 15.19], [0.67, 4.47, 12.43], [2.72, 6.66, 0.13], [14.75, 6.21, 9.3], [8.36, 14.61, 2.34], [4.92, 14.03, 4.69], [2.28, 14.0, 10.58], [1.85, 11.24, 1.13], [12.33, 2.19, 10.85], [8.42, 10.93, 4.42], [9.02, 5.57, 0.42], [11.51, 3.82, 8.65], [3.74, 6.54, 9.97], [9.86, 11.89, 10.7], [7.75, 13.86, 5.17], [14.37, 4.25, 5.79], [0.37, 5.16, 3.49], [5.59, 2.66, 5.25], [1.86, 5.91, 7.93], [15.21, 1.96, 9.3], [7.0, 1.77, 14.61], [3.39, 4.27, 11.55], [11.42, 14.11, 11.49], [11.59, 14.72, 8.21], [0.25, 0.84, 1.12], [6.48, 6.12, 1.41], [4.61, 13.36, 2.01], [5.08, 5.17, 14.43], [5.51, 9.13, 8.29], [8.95, 9.53, 7.67], [4.18, 1.95, 8.93], [8.67, 14.82, 14.69], [1.84, 1.36, 7.21], [1.5, 8.17, 12.26], [11.66, 4.46, 3.7], [12.55, 7.65, 5.99], [0.43, 8.74, 1.02], [4.09, 11.08, 12.55], [8.11, 5.89, 11.91], [6.04, 13.34, 9.31], [11.87, 1.78, 0.09], [2.35, 11.87, 6.93], [5.04, 9.88, 3.23], [6.21, 2.06, 2.52], [6.18, 12.8, 13.67], [7.14, 14.94, 11.51], [1.31, 10.04, 10.27], [14.16, 1.45, 13.87], [1.82, 12.2, 13.86], [9.19, 11.95, 1.91], [14.33, 1.52, 5.72], [6.59, 9.86, 10.8], [4.8, 0.65, 13.29], [15.08, 12.59, 3.85], [12.24, 9.59, 2.68], [2.04, 0.89, 3.61], [5.89, 7.49, 12.39], [11.14, 14.6, 5.44], [2.95, 8.5, 4.33], [13.88, 13.08, 12.01], [9.39, 8.42, 3.33], [10.33, 5.85, 6.47], [7.08, 7.33, 4.67], [6.54, 3.91, 10.33], [13.12, 1.06, 2.5], [13.53, 12.8, 14.85], [11.04, 11.76, 14.37], [10.65, 3.52, 12.65], [9.89, 1.83, 5.08], [7.39, 9.01, 0.22], [1.37, 1.23, 11.51], [12.55, 12.48, 2.64], [9.22, 7.04, 8.8], [9.33, 2.29, 7.74], [9.97, 8.47, 12.43], [9.55, 3.44, 2.02], [15.14, 9.26, 6.35], [7.67, 4.67, 5.65]]}}, "density": {"method": "The volume that VASP's r²SCAN+rVV10 gave after the learned potential's quench.", "known_error": "It was about 4% under the measured density in 32 chalcogenide glasses and films.", "g_per_cm3": 5.66}, "thermal_conductivity": {"method": "Calculated by the harmonic theory of Allen and Feldman, in r²SCAN+rVV10 without spin, by our plane-wave PAW DFT code. That relaxed the cell's atoms again at its volume, to 0.003 eV/Å, and found its force constants by perturbation theory, at 300 eV and Γ. They were interpolated to 4×4×4 wavevectors. The long-ranged forces of the Born charges are left out in this cell, where the filled and empty levels at that k-point, which may be a defect's, lie within 0.5 eV, and the levels there are smeared by 0.05 eV. A mode's diffusivity sums its couplings to the others by the heat flux, and we gave that sum's delta function a Gaussian's standard deviation of 0.25 meV, which is four spacings of the lower half of the modes. The modes have Bose–Einstein statistics, and the structure is frozen at every temperature. Anharmonicity, the long free paths of sound waves, any electrons' heat and a film's interfaces are left out.", "known_error": "It usually reads low, and it failed its check on changes. For about 35 chalcogenide glasses and films at room temperature, it gave a median of about 0.75 of the measured value, and 0.6 to 1.15 for eight in ten. Most bulk selenides read about 0.7, as did Ge₂Sb₂Te₅, the best-measured film, while one laboratory's films and two Te-rich glasses mostly read high. It followed the changes among bulk Ge–Ga–Se glasses, but among like tellurides it did worse than assuming none. Other temperatures are unchecked, and many such glasses soften or crystallise below 600 K.", "at_300_k_w_per_m_k": 0.135, "along_x_y_and_z_at_300_k_w_per_m_k": [0.14, 0.125, 0.139], "by_temperature_w_per_m_k": {"100 K": 0.128, "150 K": 0.132, "200 K": 0.134, "250 K": 0.134, "300 K": 0.135, "400 K": 0.135, "500 K": 0.135, "600 K": 0.136}}, "run_times": ["r²SCAN+rVV10 relaxation, perturbation theory and Allen–Feldman sums in our DFT code (100 atoms): 3,607 s on 16 vCPUs (AMD EPYC)."]}